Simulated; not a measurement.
{"series": "α-In₂Se₃-type Ga₂S₃ (fourfold side down) on one layer, parallel, on a common lattice", "what_changes": "the lower layer", "about": "These values are gathered from the members' own records, and the series may have further members that aren't given here. A pair of members is compared in the methods that have both. The methods disagree on it if two put it in opposite orders, each by more than any stated margin, and it's otherwise too close to tell if one is within that margin. Signs are counted likewise. A percentage is null where the mean size is within the margin. Agreement between methods doesn't show that they're right.", "quantities": [{"quantity": "the barrier to sliding out of the lower hollow, in meV per cell"}, {"quantity": "the binding energy, in meV/Å²"}, {"quantity": "the spacing in the lower hollow, in Å", "methods_and_checks": ["Plane-wave PAW DFT in VASP, for free-standing layers with static nuclei, each in its method's own structure. Any values in HSE06 or the RPA are instead single points on the r²SCAN+rVV10 structures. Each layer's type of structure is assumed, and it may never have been made in that form. r²SCAN+rVV10's steps are 10% off measured ones in bilayers and 20% in thicker stacks, for BN and dichalcogenides. It puts MoS₂'s above those of WS₂, MoSe₂ and WSe₂, where the one study of all four puts it lowest. Barriers, binding energies and gaps weren't checked against measurements, and the one wall's width that was is 51% too large. "], "members": [{"member": "α-In₂Se₃-type Ga₂S₃ (fourfold side down)", "r²SCAN+rVV10": 3.155, "LDA": 2.959}, {"member": "α-In₂Se₃-type Ga₂S₃ (fourfold side up)", "r²SCAN+rVV10": 3.21, "LDA": 2.998}], "agreement": {"margin": 0.005, "all methods": {"on_each_member's_sign": {"agree": 2, "disagree": 0}, "on_each_pair's_order": {"agree": 1, "disagree": 0}}, "LDA against r²SCAN+rVV10": {"on_each_member's_sign": {"agree": 2, "disagree": 0}, "on_each_pair's_order": {"agree": 1, "disagree": 0}, "mean_difference": -0.204, "mean_absolute_difference_as_percent_of_the_mean_size": 6.4, "mean_absolute_difference_in_changes_between_members_as_percent_of_their_mean_size": 29.1}}}, {"quantity": "the gap in the hollow that is lower in r²SCAN+rVV10, in eV", "methods_and_checks": ["Plane-wave PAW DFT in VASP, for free-standing layers with static nuclei, each in its method's own structure. Any values in HSE06 or the RPA are instead single points on the r²SCAN+rVV10 structures. Each layer's type of structure is assumed, and it may never have been made in that form. r²SCAN+rVV10's steps are 10% off measured ones in bilayers and 20% in thicker stacks, for BN and dichalcogenides. It puts MoS₂'s above those of WS₂, MoSe₂ and WSe₂, where the one study of all four puts it lowest. Barriers, binding energies and gaps weren't checked against measurements, and the one wall's width that was is 51% too large. "], "members": [{"member": "α-In₂Se₃-type Ga₂S₃ (fourfold side down)", "r²SCAN+rVV10": 0.637, "LDA": 0.28, "HSE06": 1.123}, {"member": "α-In₂Se₃-type Ga₂S₃ (fourfold side up)", "r²SCAN+rVV10": 2.083, "LDA": 1.566, "HSE06": 2.654}]}]}